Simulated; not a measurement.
{"formula": "GaAlP2", "space_group": "P-4m2", "property": "point defect", "of": {"defect": "P on Ga's site"}, "method": {"name": "DD-RSH-CAM supercell at one k-point, with the atoms held where r²SCAN left them after a search in PBEsol, and corrected for its size", "program": "VASP 6.6.1, with our DFT code for the band gap and the permittivities, and pydefect 0.10.1 for the correction", "known_error": "This sort of defect wasn't checked systematically, but donors' levels deeper than 0.1 eV were 0.4 eV from measured ones on average, and anion vacancies' 0.2 eV."}, "notes": ["Charges from +2 to −2 were calculated, in a supercell of 48 atoms whose images lie 10.2 Å apart. There, at one mean-value k-point, away from Γ, VASP relaxed 17 defect structures with PBEsol, and then, with r²SCAN, the best at each charge that the defect held. A relaxation stops, often at its first step in the second functional, once it is predicted to gain under 4 meV more in the first or 8 meV in the second, and that gain is counted. One that runs out of steps may have up to 50 meV left. The size correction (after Kumagai and Oba) uses a static permittivity of 10.4 to 10.5 by axis.", "Only the nearest neighbours are listed, so longer bonds may be left out.", "The remaining notes are on the crystal's structure and ground state.", "The gap in r²SCAN is typically 20 to 30% too narrow, by our tests."], "caution": "Some of these results are doubtful; see the notes after them.", "values": {"host_band_gap_eV": 2.4, "stable_charges": [2, 1, 0, -1], "transition_levels": [{"charges": "+2/+1", "above_valence_band_eV": 1.23, "below_conduction_band_eV": 1.17}, {"charges": "+1/0", "above_valence_band_eV": 1.49, "below_conduction_band_eV": 0.91}, {"charges": "0/-1", "above_valence_band_eV": 2.3, "below_conduction_band_eV": 0.1}]}, "structure": {"cell": {"a": 3.867, "c": 5.464}, "sites": [["Ga", "1a", 0, 0, 0], ["Al", "1c", 0.5, 0.5, 0.5], ["P", "2g", 0, 0.5, 0.2501]], "relaxed_in": "r²SCAN", "starting_structure": "a calculated one from the Materials Project"}, "ground_state": {"method": "r²SCAN", "program": "our DFT code", "energy_above_hull_meV_per_atom": 4, "magnetic_order": "none"}, "notes_on_the_results": {"notes": ["VASP then ran DD-RSH-CAM on five of the defect's structures and on the perfect cell, with the atoms held. Those are the states that were stable in r²SCAN or might become so, and the hybrid hasn't tested any other charge. The valence-band top is the perfect cell's highest level, moved by r²SCAN's step from its k-point to the true top, and the gap of 2.4 eV is DD-RSH-CAM's by our DFT code. DD-RSH-CAM's share of exact exchange falls from 100% at short range to 12% at long range, which is the inverse of the crystal's electronic permittivity, and is half way between at 0.4 Å.", "As the Fermi level rises through the gap, the defect's charge goes from +2 to +1, then 0, then −1. (+2/+1) lies 1.23 eV above the valence-band top and 1.17 eV below the conduction-band bottom. (+1/0) lies 1.49 eV above the valence-band top and 0.91 eV below the conduction-band bottom. (0/−1) lies 2.30 eV above the valence-band top and 0.10 eV below the conduction-band bottom.", "Counting from the valence-band top, the study from r²SCAN's energies, in HSE06's gap of 2.3 eV, has (+2/+1) at 1.04 eV; (+1/0) at 1.39 eV; (0/−1) at 2.11 eV. That puts (+2/+1) 1.25 eV, (+1/0) 0.89 eV and (0/−1) 0.17 eV below HSE06's conduction-band bottom.", "At a charge of +2, it has 4 P at 2.24 Å, where Ga had 4 P at 2.37 Å. At a charge of +1, with one unpaired electron and 73% of the atoms' spin on four P, it has 4 P at 2.29 to 2.36 Å, where Ga had 4 P at 2.37 Å. At a charge of 0, it has 3 P at 2.23 Å, where Ga had 4 P at 2.37 Å (of which 1 P is now 3.53 Å away), and lies 1.2 Å off the site. At a charge of −1, with one unpaired electron and 72% of the atoms' spin on three P, it has 3 P at 2.27 to 2.33 Å, where Ga had 4 P at 2.37 Å (of which 1 P is now 3.30 Å away), and lies 1.0 Å off the site.", "The level (0/−1) lies so near the conduction-band bottom that the charge −1 may not be stable.", "Another form of this crystal is 1 meV per atom lower, so this one may be unstable to a distortion that this supercell can't hold."]}, "run_times": {"this_property": ["Our DFT code, r²SCAN DFPT permittivity and Born charges with their ground state (4 atoms, 245 k-points, 700-point k-mesh for the density and further k-points of its own for the field's response): 22 s on 4 vCPUs (Intel Xeon 6975P-C).", "Our DFT code, RPA@r²SCAN dielectric matrix at one q-point with its ground state (4 atoms, 4 k-points, 733 empty bands, 150 eV screening cutoff): 9 s on 4 vCPUs (Intel Xeon).", "Our DFT code, DD-RSH-CAM single point (4 atoms, 108 k-points): 6 s on 16 vCPUs (AMD EPYC).", "Our DFT code, DD-RSH-CAM's screened stand-in single point with band energies (4 atoms, 108 k-points, bands at 1 k-point): 12 s on 16 vCPUs (Intel Xeon).", "Our DFT code, r²SCAN single point (4 atoms, 108 k-points): 3 s on 4 vCPUs (AMD EPYC 9R45).", "Our DFT code, HSE06 single point with band energies (4 atoms, 108 k-points, bands at 1 k-point): 12 s on 16 vCPUs (Intel Xeon).", "Our DFT code, r²SCAN single point with band energies (4 atoms, 216 k-points, bands at 4 k-points): 5 s on 4 vCPUs (Intel Xeon 6975P-C).", "Our DFT code, r²SCAN DFPT Γ-point phonons, permittivity and Born charges with their ground state (4 atoms, 245 k-points, 700-point k-mesh for the density and further k-points of its own for the field's response): 22 s on 4 vCPUs (Intel Xeon 6975P-C).", "pydefect, finite-size charge corrections, 21 runs: 1 to 3 s each on 4 vCPUs, summing to 45 s.", "Its runs, timed or not, include those on the perfect crystal, and the semilocal search for the defect's structures."]}}